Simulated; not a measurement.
{"material": "amorphous Si₂N₂O", "defect": "Ga in place of Si", "method": "These results are calculated by density functional theory, in the hybrid HSE06 unless a key names another functional. The film is modelled by 6 periodic cells, with no surface, which were chosen from 32 for a low energy, a wide gap and few dangling bonds. First the learned potential PET-MAD-S 1.6 quenched 1 from the melt at about 60 K/ps, with springs to keep hot anions from pairing; learned NEP potentials quenched 5 from the melt at about 4 K/ps and a chosen density, with springs against gas molecules, and the learned PET-MAD-S 1.6 annealed those. r²SCAN then aged each by keeping whichever of over 100 local disturbances lowered it, and r²SCAN+rVV10 relaxed it to zero stress. Plain r²SCAN then relaxed its atoms once more. Each site is a random Si atom of a cell. The film only relaxes about the defect, and isn't melted or annealed with it, so an impurity that was there during growth may be bonded otherwise. Our plane-wave PAW DFT code relaxed each charge at fixed volume and spin, first in r²SCAN (500 eV) from distorted starts and from the neighbouring charges' structures, and then in HSE06 (450 eV) from the best of those, at the k-point (¼, ¼, ¼), with Γ too for the band edges. Spin–orbit coupling and zero-point motion are left out. Charged cells have Kumagai and Oba's correction, and vertical levels that of Gake et al., both in our own code, with the film's dielectric constants from perturbation theory in r²SCAN, at Γ in one to three of its cells.", "known_error": "In our tests, mostly on vacancies, H and main-group guests in oxides and nitrides, a site's thermodynamic level in HSE06 moved by 0.05 eV in VASP at the same structures (root mean square), by 0.2 in a cell four times as large, and by 0.2 with 60% more starts, which moved a mean of six sites by 0.1. Most hardly moved, and a few by 1 eV or more. Those starts moved HSE06's vertical levels by 0.4 eV, and formation energies in both HSE06 and r²SCAN by 0.2, apart from two sites in Si₃N₄. Where we compared them, HSE06's gaps of such cells lay from about 1.5 eV under measured ones (SiO₂ and AlN) to about 1 over (Nb₂O₅), so whether a level near an edge is in a real film's gap isn't settled.", "check_against_measurements": "We found no measured level of an identified defect in an amorphous nitride. In HSE06, eleven vertical levels in amorphous oxides were 0.9 eV from measured absorption, photoemission and detrapping energies (root mean square), which misses our bar of 0.6, though an absorption also has the attraction that these leave out. The error in a change was 1.2 eV, against 2.1 for predicting none. HSE06's thermodynamic levels in two silicate glasses failed against redox potentials in melts: under 80% of pairs were in order, and changes were worse than predicting none. A melt compensates each charge and these cells don't, and the errors follow the defect's charge, by about 1 eV for each unit.", "definitions": "A level is the Fermi level at which two relaxed charges are equal in energy, whatever barrier lies between them. A vertical level keeps the atoms of its first charge, and has no attraction between electron and hole. Each method's edges are its own highest filled and lowest empty levels of the same cell with nothing added. They can be tail states, and they and the film's own traps can lie on the miscoordinated atoms that a fast quench leaves. U is the level at which a charge gains an electron less that at which it loses one. It is given only at sites where every carrier is on or beside the defect, and the spin on the Ga changes in both steps with no bond between anions made or broken, so its mean needn't be the difference of the mean levels. A carrier counts as spread if under about half of it lies in a sphere of 15 atoms' volume. So small a cell can't hold a shallow, hydrogen-like state. A state with no unpaired electron is spin-restricted. Each method has its own state of each charge, which is the lowest that it found, except that one with a spread carrier has to be 0.7 eV lower to count, and one with a carrier trapped elsewhere 0.5 eV. Charges that weren't tried can be lower, as the film itself can trap further carriers. A bond is any contact within 0.45 Å of the covalent radii's sum that no third atom bridges at over 80°. Formation energies have the Fermi level at the method's own valence edge, and exchange atoms with α-Ga and Si. They leave out what the glass itself gained, where undoing the defect shows a gain. If the Ga held all the change, its formal valence would be the charge plus 4. An atom's spin or share is that in its Voronoi cell.", "charges_tried": ["0", "−1", "−2"], "charges_left_out_as_too_large_for_the_cell": ["−3"], "site": "3 of 6", "place_angstrom": [3.47, 0.17, 8.29], "bonds_of_the_Si_that_was_there_in_r2scan": "O at 1.63, N at 1.74, N at 1.75, N at 1.76 Å", "the_host_cells_atoms_by_number_of_bonds_in_r2scan": {"N": {"2": 1, "3": 42, "4": 1}, "O": {"2": 22}, "Si": {"4": 44}}, "structure_before_relaxing_made_from_the_r2scan_host": {"lattice_angstrom": [[10.882, 0.043, 0.028], [0.043, 10.531, -0.112], [0.028, -0.112, 10.928]], "positions_angstrom": {"N1": [3.54, 1.75, 7.59], "N2": [4.37, 1.35, 4.31], "N3": [6.91, 5.54, 5.62], "N4": [8.77, 7.48, 9.7], "N5": [7.25, 0.51, 3.97], "N6": [9.35, 7.92, 1.51], "N7": [2.83, 6.59, 3.69], "N8": [6.58, 8.0, 3.61], "N9": [4.87, 3.47, 5.88], "N10": [1.33, 0.74, 10.61], "N11": [2.66, 8.43, 6.0], "N12": [3.5, 10.51, 1.54], "N13": [9.22, 5.3, 0.28], "N14": [0.47, 10.29, 5.78], "N15": [8.69, 10.05, 10.65], "N16": [6.85, 6.48, 1.31], "N17": [10.92, 7.11, 3.71], "N18": [3.89, 5.09, 1.37], "N19": [2.04, 6.16, 10.32], "N20": [1.95, 9.88, 8.11], "N21": [6.34, 1.31, 6.62], "N22": [5.47, 5.63, 9.98], "N23": [1.88, 7.98, 1.6], "N24": [10.77, 5.55, 8.6], "N25": [2.93, 4.0, 3.85], "N26": [4.69, 7.68, 1.34], "N27": [8.09, 1.67, 8.77], "N28": [4.8, 7.43, 5.56], "N29": [6.72, 2.89, 4.08], "N30": [7.58, 9.65, 8.17], "N31": [2.05, 2.85, 5.73], "N32": [10.25, -0.04, 8.55], "N33": [5.35, 5.42, 3.75], "N34": [8.02, 5.11, 8.52], "N35": [9.54, 5.86, 6.01], "N36": [0.86, 2.49, 1.92], "N37": [0.3, 8.65, 10.29], "N38": [3.69, 9.12, 3.49], "N39": [1.55, 3.73, 10.6], "N40": [7.3, 3.44, 10.73], "N41": [10.88, 4.27, 4.09], "N42": [4.73, 9.72, 7.41], "N43": [5.84, 3.13, 8.7], "N44": [8.96, 3.05, 2.29], "O45": [6.29, 0.71, 10.39], "O46": [0.34, 7.77, 7.07], "O47": [1.95, 0.72, 3.89], "O48": [6.03, 8.27, 9.91], "O49": [2.86, 8.91, 10.51], "O50": [10.34, 1.63, 4.09], "O51": [3.95, 7.26, 8.25], "O52": [1.28, 5.48, 6.0], "O53": [9.19, 1.22, 6.46], "O54": [0.64, 2.01, 7.7], "O55": [7.22, 1.41, 1.57], "O56": [8.78, 5.78, 3.1], "O57": [8.95, 8.87, 4.18], "O58": [8.04, 3.49, 6.53], "O59": [10.03, 2.57, 10.71], "O60": [1.28, 5.42, 1.89], "O61": [6.84, 9.31, 5.75], "O62": [6.55, 7.17, 7.9], "O63": [6.74, 9.43, 1.44], "O64": [3.84, 0.51, 9.84], "O65": [0.08, 9.72, 2.98], "O66": [2.2, 4.15, 8.12], "Si67": [9.97, 5.73, 4.25], "Si68": [1.35, 4.88, 9.32], "Si69": [1.69, 7.78, 10.83], "Si70": [1.44, 6.79, 2.74], "Si71": [4.1, 8.18, 6.9], "Si72": [7.39, 8.16, 8.93], "Si73": [6.05, 1.45, 4.75], "Si74": [6.26, 7.97, 1.94], "Si75": [8.14, 5.13, 6.73], "Si76": [8.88, 3.58, 0.58], "Si77": [2.27, 5.05, 0.65], "Si78": [10.57, 2.9, 3.01], "Si79": [2.83, 0.15, 0.1], "Si80": [5.19, 6.1, 0.76], "Si81": [2.08, 2.7, 7.38], "Si82": [3.43, 8.73, 1.81], "Si83": [6.05, 4.27, 4.82], "Si84": [6.04, 6.73, 4.68], "Si85": [7.97, 2.02, 7.12], "Si86": [0.76, 10.09, 9.39], "Si87": [3.78, 5.25, 3.12], "Si88": [1.28, 9.05, 6.69], "Si89": [0.08, 6.16, 6.92], "Si90": [3.43, 7.88, 4.6], "Si91": [5.33, 7.04, 9.05], "Si92": [7.73, 2.02, 2.98], "Si93": [10.62, 0.82, 7.11], "Si94": [6.78, 2.12, 9.77], "Si95": [1.5, 4.24, 4.89], "Si96": [6.36, 10.09, 7.05], "Si97": [6.67, 4.49, 9.46], "Si98": [7.17, 0.12, 0.64], "Si99": [3.39, 0.25, 3.37], "Si100": [0.43, 0.3, 4.22], "Si101": [3.54, 2.79, 4.89], "Si102": [10.03, 8.44, 3.06], "Si103": [8.55, 6.32, 1.54], "Si104": [0.7, 2.42, 0.31], "Si105": [5.05, 2.54, 7.3], "Si106": [9.27, 5.8, 9.52], "Si107": [8.68, 0.1, 9.11], "Si108": [9.56, 8.53, 10.86], "Si109": [7.42, 9.37, 4.25], "Ga110": [3.47, 0.17, 8.29]}}, "gap_in_hse06_ev": 4.23, "gap_in_r2scan_ev": 3.28, "levels": [{"charges": "0/−1", "above_valence_edge_in_hse06_ev": 0.78, "below_conduction_edge_in_hse06_ev": 3.45, "above_valence_edge_in_r2scan_ev": 0.19, "notes_on_hse06": ["Here a carrier lies mainly on the film's atoms beyond the defect's first neighbours at charge 0, in a trap that the film has anyway or that the defect made."]}, {"charges": "−1/−2", "above_valence_edge_in_hse06_ev": 3.89, "below_conduction_edge_in_hse06_ev": 0.35, "above_valence_edge_in_r2scan_ev": 3.13, "notes_on_hse06": ["Here a carrier lies mainly on the film's atoms beyond the defect's first neighbours at charge −2, in a trap that the film has anyway or that the defect made."]}], "states_in_hse06": [{"charge": "0", "unpaired_electrons": 1, "carriers": "some trapped elsewhere in the film", "lowest_of_the_charges_tried_at_fermi_levels": "below 0.78 eV", "formation_energy_in_r2scan_ev": 2.8, "bonds_of_the_added_Ga": "O at 1.83, N at 1.89, N at 1.89, N at 1.91 Å", "atoms_with_most_spin": [{"atom": "N36", "spin": 0.84, "from_the_added_atom_angstrom": 5.6, "bonds": "Si at 1.72, Si at 1.72 Å"}], "unpaired_electrons_tried_in_either_method": [1], "starts": {"HSE06": 3, "r²SCAN": 14}, "largest_force_ev_per_angstrom": 0.013, "relaxed_positions_of_atoms_that_moved_over_0.15_angstrom": {"O64": [3.84, 0.74, 10.05]}}, {"charge": "−1", "unpaired_electrons": 0, "lowest_of_the_charges_tried_at_fermi_levels": "above 0.78 eV and below 3.89 eV", "formation_energy_in_r2scan_ev": 2.99, "correction_included_in_hse06_ev": 0.24, "bonds_of_the_added_Ga": "O at 1.82, N at 1.89, N at 1.89, N at 1.91 Å", "unpaired_electrons_tried_in_either_method": [0], "starts": {"HSE06": 1, "r²SCAN": 7}, "largest_force_ev_per_angstrom": 0.014, "relaxed_positions_of_atoms_that_moved_over_0.15_angstrom": {"N20": [1.85, 9.78, 8.15], "O64": [3.88, 0.7, 10.05]}}, {"charge": "−2", "unpaired_electrons": 1, "carriers": "some trapped elsewhere in the film", "lowest_of_the_charges_tried_at_fermi_levels": "above 3.89 eV", "formation_energy_in_r2scan_ev": 6.11, "correction_included_in_hse06_ev": 0.9, "bonds_of_the_added_Ga": "O at 1.83, N at 1.89, N at 1.89, N at 1.91 Å", "atoms_with_most_spin": [{"atom": "Si92", "spin": 0.56, "from_the_added_atom_angstrom": 7.2, "bonds": "O at 1.64, N at 1.78, N at 1.80, N at 2.18 Å"}], "other_minima": [{"uncorrected_energy_over_this_in_hse06_ev": 1.29, "unpaired_electrons": 1}], "unpaired_electrons_tried_in_either_method": [1], "starts": {"HSE06": 2, "r²SCAN": 12}, "largest_force_ev_per_angstrom": 0.032, "relaxed_positions_of_atoms_that_moved_over_0.15_angstrom": {"N5": [6.97, 0.28, 3.98], "N20": [1.84, 9.77, 8.14], "N44": [9.02, 3.2, 2.25], "O50": [10.5, 1.74, 4.15], "O61": [6.99, 9.1, 5.87], "O64": [3.9, 0.68, 10.04], "Si92": [7.96, 1.99, 3.06]}}]}